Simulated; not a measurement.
{"formula": "BiPtF7", "space_group": "P2_1/c", "property": "refractive index and optical absorption", "method": {"name": "r²SCAN with spin–orbit coupling, by independent particles, with the shift that would give HSE06's gap without the coupling, and without excitons, local fields or phonons", "program": "dft", "known_error": "In our tests it missed 15 measured gaps of compounds of Tl, Pb or Bi by 0.4 eV on average, mostly too low, and eight refractive indices were 4% too high."}, "notes": ["Each transition is smeared by 0.1 eV, which limits how well an onset is placed.", "If this gap lies between the filled and the empty d levels of Pt, excitations within that shell can absorb light far below it.", "The onsets share the error of HSE06's gap. We have no test on such crystals, and in our tests on nine compounds of Pd, Pt or Ir without moments, none an oxide, fluoride or chloride, HSE06 missed the measured gap by 0.3 eV on average, either way.", "The remaining notes are on the crystal's structure and ground state.", "Without spin–orbit coupling, the gap in r²SCAN of a compound of Pb, Bi or Po can be far wider than the real one, as it is in PbTe and Bi₂Te₃.", "With spin–orbit coupling a gap in r²SCAN is usually too narrow, so it needn't be nearer the real one than the gap without."], "caution": "The crystal's structure or ground state is in some doubt; see the notes after the results.", "values": {"refractive_index_at_long_wavelengths": 1.8, "electronic_permittivity": 3.22, "refractive_index_at_589_nm": 1.84, "refractive_index_at_589_nm_by_polarisation": {"along b": 1.82, "at 13° from a": 1.85, "at 41° from c": 1.86}, "birefringence_at_long_wavelengths": 0.033, "birefringence_at_589_nm": 0.04, "abbe_number": 24, "onset_of_direct_absorption_at_1_per_μm_eV": 3.9, "onset_above_band_gap_eV": 0.15, "onset_of_direct_absorption_at_10_per_μm_eV": 4.58, "direct_absorption_at_589_nm_per_μm": 0, "efficiency_of_an_ideal_solar_cell_0.5_μm_thick_by_direct_absorption_percent": 0.1}, "structure": {"cell": {"a": 9.082, "b": 5.483, "c": 12.167, "beta": 118.34}, "sites": [["Bi", "4e", 0.1864, 0.2359, 0.262], ["Pt", "4e", 0.269, 0.7417, 0.0395], ["F", "4e", 0.0247, 0.7482, 0.9482], ["F", "4e", 0.0312, 0.6039, 0.7293], ["F", "4e", 0.2542, 0.5689, 0.1733], ["F", "4e", 0.2755, 0.0415, 0.1258], ["F", "4e", 0.2686, 0.0664, 0.4591], ["F", "4e", 0.2902, 0.5791, 0.4099], ["F", "4e", 0.4899, 0.2241, 0.3661]], "relaxed_in": "r²SCAN", "starting_structure": "a guess, made by putting other elements into another crystal's structure, and relaxing or resizing it with learned potentials"}, "ground_state": {"method": "r²SCAN", "program": "dft", "energy_above_hull_meV_per_atom": 0, "magnetic_order": "none"}, "notes_on_the_results": {"notes": ["Every transition is moved up by 1.54 eV, which without the coupling would make the least direct gap 4.22 eV, as in HSE06. The coupling narrows r²SCAN's least direct gap by 0.39 eV, to 2.29 eV, which the shift makes 3.84 eV. It narrows r²SCAN's band gap by 0.40 eV, and the same change turns the 4.15 eV in HSE06 into 3.75 eV.", "The polarisations' onsets lie close together: their spread, from where one reaches 1 per μm to where all do, is 0.06 eV.", "Up to 11 eV, the mean ε₂, smoothed by 0.1 eV, has peaks of 2.8 at 6.5 eV, 2.9 at 7.4 eV and 4.7 at 8.8 eV.", "Without the coupling, by the same functional and shift, absorption would reach 1 per μm at 4.27 eV, which is 0.12 eV above its band gap of 4.15 eV; the spread between polarisations would be 0.08 eV; the index at 589 nm would be 1.82; the Abbe number would be 26.8; a film's efficiency would be 0.0%.", "The remaining notes are on the crystal's structure and ground state.", "The ground state's band edges weren't searched for again with spin–orbit coupling, so its gap with that may be too wide."]}, "run_times": {"this_property": ["r²SCAN single point (36 atoms, 24 k-points): 20 s on 4 vCPUs (AMD EPYC).", "HSE06 single point with band energies (36 atoms, 30 k-points, bands at 6 k-points): 45 s on 32 vCPUs (AMD EPYC).", "r²SCAN+SOC single point with band energies (36 atoms, 24 k-points, with a search for the band edges over many further k-points): 36 s on 16 vCPUs (AMD EPYC).", "r²SCAN+SOC single point with independent-particle optics (36 atoms, 50 k-points, 400-point k-mesh for the optics, 592 bands): 21 min on 16 vCPUs (AMD EPYC).", "r²SCAN single point with independent-particle optics, 2 runs (36 atoms, 296 bands): 56 s (36 k-points, 18-point k-mesh for the optics, k·p interpolation between the k-points) and 2.4 min (50 k-points, 400-point k-mesh for the optics) on 16 vCPUs (AMD EPYC).", "Together these used 6.9 vCPU-hours."]}}